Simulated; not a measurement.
{"title": "On fluorinated monoclinic HfO₂(-111), with 18.3 F per nm², one Hf atom takes 4 NH₂ in exchange for the surface's halide", "sort": "ligand exchange", "process": "A model of a step in thermal atomic layer etching. Materials and reagents are varied systematically, so this pair needn't be a known or workable etch.", "surface": "fluorinated monoclinic HfO₂(-111), with 18.3 F per nm². The reacting atom is one of the top Hf atoms, chosen for its bonds to F. As prepared it has 5 F and 3 O as neighbours, of which 1 F is terminal. But the starting surface here is a rebuilt form that a search found, 1.19 eV below the prepared one in r²SCAN+rVV10, in which the Hf atom has already come out onto the surface, 6.3 Å from its site, and has 6 F as neighbours. An O and an F have also traded sites 8 Å from that atom, which gives 0.2 eV of that gain.", "notation": "Each energy is that of its equation's right side less the left, so it's negative where energy is released. What isn't in square brackets is a gas.", "series": [{"series": "On fluorides and fluorinated surfaces, a metal atom takes 4 NH₂ in exchange for the surface's halide", "what_changes": "the surface", "here": "fluorinated monoclinic HfO₂(-111), with 18.3 F per nm²"}, {"series": "On fluorinated monoclinic HfO₂(-111), with 18.3 F per nm², one Hf atom takes 4 of an anionic ligand in exchange for the surface's halide", "what_changes": "the ligand", "here": "NH₂"}, {"series": "On fluorinated monoclinic HfO₂(-111), with 18.3 F per nm², one Hf atom takes one NH₂ after another", "what_changes": "their number", "here": 4}, {"series": "On fluorides and fluorinated surfaces, a metal atom takes as many NH₂ as its valence", "what_changes": "the surface", "here": "fluorinated monoclinic HfO₂(-111), with 18.3 F per nm²"}], "method": {"slab": "The slab was cut from the bulk crystal, with 3 trilayers, of which the lowest is held. Some of the top layer's O were each exchanged for two F, at places that were sought with the learned potential PET-MAD and ranked in r²SCAN+rVV10. That layer is an oxyfluoride, with about a quarter of the F below the surface. Its back has the same ending, which is held too. For this record DFT relaxed all but the 48 held atoms of the slab's 132 (Hf₃₆O₄₈F₄₈), in a periodic cell of 11.87 by 12.09 Å at 114° (1.31 nm²) that is 30 Å high.", "dft": "Plane-wave PAW DFT in our DFT code, with a cutoff of 570 eV (around which the plane waves fade out), the Γ point alone, Gaussian smearing of 0.02 eV and a dipole correction. Each gas is one molecule in a box, at the same cutoff. Structures were converged on r²SCAN+rVV10's own forces, to 0.03 eV/Å unless a doubt says otherwise, by our optimiser, in which a learned potential only chooses the next point. Each energy is then a single point with a search for lower electronic states, magnetic ones included. The values in HSE06-D3(BJ), rev-vdW-DF2, RPBE and ωB97M-V are such single points on r²SCAN+rVV10's structures, and not those methods' own minima or saddles. RPBE has no dispersion term, so can put a state that dispersion binds, as it does a large adsorbed molecule, far too high.", "search": "Each changed surface was searched with the potential PET-MAD-S 1.6, learned from r²SCAN without spin, with D3(BJ) added, in 432 to 816 relaxations from random starts, short hot dynamics, ligands placed anew and hops of anions. Only forms in which every ligand is whole and bonded to the reacting atom, and no other metal atom has moved by over 1.6 Å, were counted. Those counts include a deeper search, from new starts and with more moves of anions, for the starting surface, the surface with 3 NH₂ on its Hf atom and 3 F fewer, the surface with 4 NH₂ on its Hf atom and 4 F fewer and the surface without its Hf atom and 4 F. The prepared surface stays the start unless DFT puts another form over 0.1 eV lower. A further search began from a form of the state before that DFT had relaxed. More starts were then made from these states' forms and their relatives' (with other ligands, or more or fewer, on this slab or a like one), and most were first relaxed and ranked with a second learned potential. Such a start led DFT to the given form of [the starting surface], [the surface with 3 NH₂ on its Hf atom and 3 F fewer], [the surface with 4 NH₂ on its Hf atom and 4 F fewer] and [the surface without its Hf atom and 4 F]. This record's counts and times leave out that ranking, and the starts that weren't kept. Molecules' shapes and spins were searched with the learned potential OrbMol-v2. DFT relaxed the lowest one or few of each, and its own lowest is given. A lower form may exist."}, "known_errors": ["This sort missed our check against the temperatures at which chlorosilanes and TiCl₄ begin to etch fluoride powders, which tests only an order. Over 17 cases, the energy of an atom's whole removal from one flat face in r²SCAN+rVV10 put 28 of 38 like pairs (74%) in the measured order, where the mark was 75% and chance gives 50%. Those cases rest on seven slabs, and no other ligand or sort of surface was tested.", "A search with twice the effort and another seed led DFT to a form of one of the changed surfaces over 0.1 eV lower in 11 of 46 repeated cases (by up to 1.33 eV). Those repeats were made without any deeper search. On halides, slabs with 1.5 to 2.1 times the atoms changed 12 cases' energies by 0.076 eV on average (2.1% of their mean size), and by at most 0.22. VASP, on the same structures and where it found the same total moments, changed 26 cases' energies by 0.035 eV on average (1.3% of their mean size), and by at most 0.18. A finer k-mesh changed 24 cases' energies by 0.007 eV on average (0.2% of their mean size), and by at most 0.08.", "With two or more ligands on the atom, one search alone can miss a far lower form. ", "Molecules and crystals passed our check of the changes between like cases, against measured or tabulated enthalpies, which include the vibrations that these energies lack. r²SCAN+rVV10's mean errors, with their shares of the enthalpies' mean size, were 0.17 eV (5%) for 19 sublimations of halides, 0.10 eV (9%) for 13 gaseous dimers and adducts, 0.31 eV (33%) for 9 gas reactions that each exchange two to four F for Cl (half of it from InF₃ alone) and 0.33 eV (35%) for 4 reactions that form gaseous acetylacetonates. In the first two groups its values mostly lie above the enthalpies. On r²SCAN+rVV10's structures the four shares were 4, 8, 50 and 52% in HSE06-D3(BJ); 11, 10, 39 and 46% in rev-vdW-DF2; 43, 42, 41 and 53% in RPBE; 4, 5, 35 and 24% in ωB97M-V.", "Energies are electronic ones, extrapolated to no smearing, with no zero-point, thermal or entropy terms and no spin–orbit coupling. They hold for this slab and coverage, and the slab's size wasn't varied for this case.", "These are differences between minima. No barrier was calculated, nor any decomposition of the ligands, and each gas is the one written molecule, though some would condense or form larger ones."], "doubts": ["Some of these results are doubtful; see the notes after them."], "values": [{"quantity": "energy to take up the last ligand from its acid", "definition": "[the surface with 3 NH₂ on its Hf atom and 3 F fewer] + NH₃ → [the surface with 4 NH₂ on its Hf atom and 4 F fewer] + HF", "eV": {"r²SCAN+rVV10": 0.98, "HSE06-D3(BJ)": 0.81, "rev-vdW-DF2": 0.91, "RPBE": 1.12, "ωB97M-V": 0.88}, "agreement": "The 4 methods with dispersion agree on the sign, and span 0.17 eV, or 17% of r²SCAN+rVV10's value. RPBE, without dispersion, has the same sign as r²SCAN+rVV10."}, {"quantity": "energy for the atom to leave with its ligands", "definition": "[the surface with 4 NH₂ on its Hf atom and 4 F fewer] → [the surface without its Hf atom and 4 F] + Hf(NH₂)₄", "eV": {"r²SCAN+rVV10": 4.72, "HSE06-D3(BJ)": 4.62, "rev-vdW-DF2": 3.85, "RPBE": 1.09, "ωB97M-V": 4.93}, "agreement": "The 4 methods with dispersion agree on the sign, and span 1.08 eV, or 23% of r²SCAN+rVV10's value. RPBE, without dispersion, has the same sign as r²SCAN+rVV10."}, {"quantity": "energy for the atom to leave as its plain halide", "definition": "[the starting surface] → [the surface without its Hf atom and 4 F] + HfF₄", "eV": {"r²SCAN+rVV10": 2.78, "HSE06-D3(BJ)": 2.59, "rev-vdW-DF2": 2.19, "RPBE": 1.03, "ωB97M-V": 2.87}, "agreement": "The 4 methods with dispersion agree on the sign, and span 0.68 eV, or 24% of r²SCAN+rVV10's value. RPBE, without dispersion, has the same sign as r²SCAN+rVV10."}, {"quantity": "energy of the whole removal from this site", "definition": "[the starting surface] + 4 NH₃ → [the surface without its Hf atom and 4 F] + Hf(NH₂)₄ + 4 HF", "eV": {"r²SCAN+rVV10": 7.82, "HSE06-D3(BJ)": 7.32, "rev-vdW-DF2": 7.06, "RPBE": 6.05, "ωB97M-V": 7.7}, "agreement": "The 4 methods with dispersion agree on the sign, and span 0.76 eV, or 10% of r²SCAN+rVV10's value. RPBE, without dispersion, has the same sign as r²SCAN+rVV10."}], "notes": ["With 3 NH₂, 1 of the surface's own O has changed site. That state's energy includes this, on which the methods can differ much.", "With 3 NH₂, the Hf atom has moved 6.5 Å from its place in the rebuilt surface.", "With 4 NH₂, 1 of the surface's own O has changed site. That state's energy includes this, on which the methods can differ much.", "With 4 NH₂, the Hf atom has moved 6.6 Å from its place in the rebuilt surface."], "states": {"about": "All of these are r²SCAN+rVV10's, unless a key names another method. An atom's number is its place in the cell, and a bonded neighbour is any atom within about 1.3 times the sum of the covalent radii. A slab's gap and edges are those of the whole thin slab at its k-points, surface states and underside included, so they aren't the material's own. Where a molecule has no bound empty level, its LUMO is a state of its box. The dipole is the whole cell's, and is positive where its positive end is on top. Numbers differ from state to state. Positions are those of the reacting atom, its ligands and their bonded neighbours, or of the atoms around a vacancy, with the vacuum along +z.", "each": [{"state": "the starting surface", "formula": "Hf₃₆O₄₈F₄₈", "other_starts_relaxed_by_dft_lie_higher_by_eV": [0.22, 0.35, 0.62, 0.67, 0.68, 0.76, 0.77, 0.9, 1.19], "bonded_neighbours_Å": {"Hf112": "F127 1.88, F131 1.89, F95 1.89, F125 2.19, F130 2.20, F128 2.22"}, "bonds_that_tie_it_to_the_surface_Å": {"Hf112": [2.19, 2.2, 2.22]}, "bader_charges_e": {"Hf112": 2.85}, "gap_eV": {"r²SCAN+rVV10": 5.09, "HSE06-D3(BJ)": 6.27}, "band_edges_from_the_vacuum_eV": {"r²SCAN+rVV10": {"highest_filled": -9.91, "lowest_empty": -4.83}, "HSE06-D3(BJ)": {"highest_filled": -10.78, "lowest_empty": -4.51}}, "dipole_e_Å": -0.24, "positions_Å": "F95 0.26 -3.77 18.75; Hf112 -0.50 -2.18 18.07; F125 -1.22 -0.74 16.59; F127 -1.98 -1.86 19.19; F128 0.85 -2.43 16.33; F130 -1.84 -3.41 16.84; F131 0.70 -0.86 18.68"}, {"state": "the surface with 3 NH₂ on its Hf atom and 3 F fewer", "formula": "Hf₃₆N₃H₆O₄₈F₄₅", "other_starts_relaxed_by_dft_lie_higher_by_eV": [0.43, 0.43, 0.43, 0.43, 0.44, 1.96, 1.96, 1.96, 2.15], "bonded_neighbours_Å": {"Hf111": "F129 1.88, F125 2.03, N136 2.16, N133 2.19, N130 2.25, O108 2.33"}, "bonds_that_tie_it_to_the_surface_Å": {"Hf111": [2.03, 2.33]}, "ligands'_bonds_to_metal_atoms_Å": ["NH₂: N130–Hf106 2.23, N130–Hf111 2.25", "NH₂: N133–Hf111 2.19, N133–Hf113 2.26", "NH₂: N136–Hf102 2.32, N136–Hf111 2.16"], "rise_from_its_starting_place_Å": -0.78, "bader_charges_e": {"Hf111": 2.71, "N130": -1.35, "N133": -1.38, "N136": -1.39, "sum over the ligands": -1.71}, "gap_eV": {"r²SCAN+rVV10": 4.97, "HSE06-D3(BJ)": 6.07}, "dipole_e_Å": 0.72}, {"state": "the surface with 4 NH₂ on its Hf atom and 4 F fewer", "formula": "Hf₃₆N₄H₈O₄₈F₄₄", "other_starts_relaxed_by_dft_lie_higher_by_eV": [0.5, 0.5, 0.52, 0.52, 0.52, 1.95, 2.15, 2.2, 2.48], "bonded_neighbours_Å": {"Hf111": "F125 1.89, N135 2.17, N138 2.17, N132 2.19, N129 2.28, O108 2.35"}, "bonds_that_tie_it_to_the_surface_Å": {"Hf111": [2.35]}, "ligands'_bonds_to_metal_atoms_Å": ["NH₂: N129–Hf106 2.24, N129–Hf111 2.28", "NH₂: N132–Hf111 2.19, N132–Hf113 2.27", "NH₂: N135–Hf102 2.30, N135–Hf111 2.17", "NH₂: N138–Hf106 2.40, N138–Hf111 2.17"], "rise_from_its_starting_place_Å": -0.72, "bader_charges_e": {"Hf111": 2.66, "N129": -1.34, "N132": -1.38, "N135": -1.39, "N138": -1.36, "sum over the ligands": -2.29}, "gap_eV": {"r²SCAN+rVV10": 4.89, "HSE06-D3(BJ)": 5.99}, "band_edges_from_the_vacuum_eV": {"r²SCAN+rVV10": {"highest_filled": -8.19, "lowest_empty": -3.3}, "HSE06-D3(BJ)": {"highest_filled": -8.97, "lowest_empty": -2.98}}, "dipole_e_Å": 0.84, "positions_Å": "Hf102 -7.35 3.37 14.62; Hf106 -4.29 2.01 14.60; O108 -6.19 1.46 15.05; Hf111 -5.83 1.71 17.35; Hf113 -7.60 -0.25 14.97; F125 -5.52 1.77 19.22; N129 -4.26 3.15 16.52; H130 -3.40 3.04 17.05; H131 -4.49 4.14 16.58; N132 -7.35 0.14 17.19; H133 -7.07 -0.73 17.65; H134 -8.26 0.37 17.59; N135 -7.08 3.42 16.90; H136 -6.75 4.34 17.17; H137 -8.03 3.38 17.28; N138 -4.08 0.69 16.59; H139 -3.22 0.85 17.10; H140 -4.20 -0.32 16.59"}, {"state": "NH₃", "formula": "NH₃", "bonded_neighbours_Å": {"H1": "N2 1.01"}, "bader_charges_e": {"H1": 0.35, "N2": -1.05}}, {"state": "HF", "formula": "HF", "bonded_neighbours_Å": {"H1": "F2 0.92"}, "bader_charges_e": {"H1": 0.72, "F2": -0.72}}, {"state": "the surface without its Hf atom and 4 F", "formula": "Hf₃₅O₄₈F₄₄", "other_starts_relaxed_by_dft_lie_higher_by_eV": [0.29, 0.32, 0.35, 0.35, 0.69, 0.93, 1.0, 1.0, 1.02, 1.18], "bonded_neighbours_Å": {"F124": "Hf105 1.89", "F126": "Hf111 1.89", "F121": "Hf103 1.89", "Hf105": "F124 1.89, F100 2.22, O93 2.11, O110 2.14, O88 2.18, O86 2.21, O80 2.23", "F123": "Hf106 1.90", "Hf112": "F127 1.87, F116 2.10, F99 2.22, F113 2.43, O85 2.05, O110 2.12, O88 2.14", "Hf106": "F123 1.90, F119 2.18, O89 2.10, O108 2.12, O85 2.14, O91 2.23, O79 2.27"}, "gap_eV": {"r²SCAN+rVV10": 5.04, "HSE06-D3(BJ)": 6.23}, "dipole_e_Å": -0.01, "positions_Å": "Hf105 -3.50 9.35 14.50; Hf106 2.61 13.06 14.53; Hf112 -0.61 10.79 15.18; F121 -6.46 10.78 16.63; F123 2.82 12.85 16.41; F124 -3.72 9.42 16.38; F126 -7.11 7.24 16.94"}, {"state": "Hf(NH₂)₄", "formula": "HfN₄H₈", "bonded_neighbours_Å": {"Hf1": "N5 2.03, N11 2.03, N2 2.03, N8 2.03"}, "bader_charges_e": {"Hf1": 2.5, "N2": -1.36, "N5": -1.36, "N8": -1.36, "N11": -1.36}, "homo_lumo_gap_eV": {"r²SCAN+rVV10": 5.24, "HSE06-D3(BJ)": 5.68}, "positions_Å": "Hf1 8.80 8.42 8.95; N2 9.34 10.29 8.37; H3 8.75 10.90 7.83; H4 10.19 10.79 8.61; N5 9.10 7.11 7.44; H6 9.17 6.11 7.56; H7 9.28 7.31 6.46; N8 9.92 7.83 10.54; H9 10.85 7.46 10.47; H10 9.64 7.78 11.51; N11 6.83 8.46 9.45; H12 6.40 9.20 9.99; H13 6.11 7.81 9.17"}, {"state": "HfF₄", "formula": "HfF₄", "bonded_neighbours_Å": {"Hf1": "F5 1.89, F2 1.89, F4 1.89, F3 1.89"}, "bader_charges_e": {"Hf1": 2.78, "F5": -0.69}}]}, "notes_on_the_results": {"doubts": ["In the surface with 3 NH₂ on its Hf atom and 3 F fewer, 3 atoms that lay over 6 Å from the site have moved by over 0.9 Å, so its energy includes a wider rearrangement, and may depend on the cell.", "In the surface with 4 NH₂ on its Hf atom and 4 F fewer, 3 atoms that lay over 6 Å from the site have moved by over 0.9 Å, so its energy includes a wider rearrangement, and may depend on the cell."]}, "run_times": ["r²SCAN+rVV10 relaxation in our DFT code, with the learned potential PET-MAD choosing the steps, 64 runs (127 to 140 atoms): 49 to 379 s each on 16 vCPUs (AMD EPYC, AMD EPYC 9755, Intel Xeon).", "r²SCAN+rVV10 single point in our DFT code, with a search for lower electronic states, 64 runs (127 to 140 atoms): 107 to 649 s each on 16 vCPUs (AMD EPYC, AMD EPYC 9755, Intel Xeon, Intel Xeon 6975P-C, Intel Xeon Platinum 8488C).", "search for low forms with the learned potential PET-MAD and D3(BJ), 18 runs (127 to 140 atoms): 794 to 7,821 s each on 16 vCPUs (AMD EPYC, Intel Xeon).", "search for low forms with the learned potential PET-MAD and D3(BJ), 2 runs (132 atoms): 2,645 to 3,143 s each on 32 vCPUs (AMD EPYC).", "rev-vdW-DF2 single point in our DFT code, with a search for lower electronic states, 5 runs (127 to 140 atoms): 71 to 191 s each on 16 vCPUs (AMD EPYC, AMD EPYC 9755).", "RPBE single point in our DFT code, with a search for lower electronic states, 5 runs (127 to 140 atoms): 51 to 153 s each on 16 vCPUs (AMD EPYC, AMD EPYC 9755).", "HSE06-D3(BJ) single point in our DFT code, with a search for lower electronic states, 5 runs (127 to 140 atoms): 23 to 25 s each on one H100.", "ωB97M-V single point in our DFT code, with a search for lower electronic states, 5 runs (127 to 140 atoms): 56 to 64 s each on one H100.", "search for a molecule's low forms with the learned potential OrbMol-v2, 4 runs (2 to 13 atoms): 16 to 24 s each on 8 vCPUs (AMD EPYC, Intel Xeon).", "r²SCAN+rVV10 relaxation of a molecule in our DFT code, with the learned potential OrbMol-v2 choosing the steps, 4 runs (2 to 13 atoms): 12 to 25 s each on 16 vCPUs (AMD EPYC, Intel Xeon).", "r²SCAN+rVV10 single point of a molecule in our DFT code, with a search for lower electronic states, 4 runs (2 to 13 atoms): 32 to 81 s each on 8 vCPUs (AMD EPYC, Intel Xeon).", "rev-vdW-DF2 single point of a molecule in our DFT code, with a search for lower electronic states, 4 runs (2 to 13 atoms): 18 to 51 s each on 8 vCPUs (AMD EPYC, Intel Xeon).", "RPBE single point of a molecule in our DFT code, with a search for lower electronic states, 4 runs (2 to 13 atoms): 9 to 37 s each on 8 vCPUs (AMD EPYC, Intel Xeon).", "HSE06-D3(BJ) single point of a molecule in our DFT code, with a search for lower electronic states, 2 runs (2 to 4 atoms): 19 to 54 s each on 8 vCPUs (AMD EPYC, Intel Xeon).", "ωB97M-V single point of a molecule in our DFT code, with a search for lower electronic states, 2 runs (2 to 4 atoms): 66 to 191 s each on 8 vCPUs (AMD EPYC, Intel Xeon).", "HSE06-D3(BJ) single point of a molecule in our DFT code, with a search for lower electronic states (13 atoms): 13 s on one H100.", "ωB97M-V single point of a molecule in our DFT code, with a search for lower electronic states, 2 runs (5 to 13 atoms): 17 to 21 s each on one H100.", "HSE06-D3(BJ) single point of a molecule in our DFT code, with a search for lower electronic states (5 atoms): 11 s on one H200."]}